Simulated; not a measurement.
{"formula": "Ti3GaC", "space_group": "P2/m", "property": "orbital make-up of the electronic states", "method": {"name": "r²SCAN, with Löwdin's projections of the states", "program": "our DFT code", "known_error": "In our tests on 61 crystals, our DFT code and VASP agreed within 0.05 eV on a centre and 1 point on a share nine times in ten, but another choice of orbitals often changes a share by 10 to 60% of itself, and typically moves a centre by 0.1 eV, or by 0.3 for an early metal's d and 0.7 for a metal's p."}, "notes": ["Our DFT code projects the states on free atoms' orbitals, made orthogonal by Löwdin's method, and our own script averages over energy, so counts and shares are approximate.", "A shell's centre is the mean energy of the middle 80% of its filled states, over all its element's atoms, and its marks are the means around their 10% and 90% points. Its count includes its share of the bonds, so a formally empty shell has one too.", "Energies are from the Fermi level, and states are counted down to −17 eV. A shell may have gaps between its marks, so its centre is a mean and needn't be a level. Weight in a distant band can pull a mark far out, and the centre too.", "Densities of states are of both spins, and are converged to about 5%, except beside narrow peaks and in dips. Those at the Fermi level are averaged over about 0.1 eV, so beside a steep edge they take in its tail.", "The rest of the states lies in shells that aren't named, such as most elements' outer s, or in no orbital, as between the atoms. Most metals' empty p shells aren't projected on, so their neighbours' counts and shares take in part of that weight."], "caution": "The crystal's structure or ground state is in some doubt; see the notes after the results.", "values": {"filled_shells": {"Ti 3d": {"electrons_per_atom": 2.8, "centre_eV": -2.02, "lower_mark_eV": -5.7, "upper_mark_eV": -0.3}, "Ga 4s": {"electrons_per_atom": 1.2, "centre_eV": -6.61, "lower_mark_eV": -8.1, "upper_mark_eV": -3.5}, "Ga 4p": {"electrons_per_atom": 2.6, "centre_eV": -2.46, "lower_mark_eV": -5.7, "upper_mark_eV": -1.2}, "C 2p": {"electrons_per_atom": 3.4, "centre_eV": -3.82, "lower_mark_eV": -5.1, "upper_mark_eV": -2.4}}, "states_at_the_fermi_level_per_eV_per_atom": 0.56, "mean_states_per_eV_per_atom_in_ranges_from_the_fermi_level": {"−1.5 to 0 eV": 0.65, "−0.3 to 0 eV": 0.58, "0 to 0.3 eV": 0.71, "0 to 1.5 eV": 0.83}, "shares_at_the_fermi_level_percent": {"Ti 3d": 91, "Ga 4p": 3, "C 2p": 1, "the rest": 5}, "states_at_the_fermi_level_per_eV_per_atom_of_its_element": {"Ti 3d": 0.85, "Ga 4s": 0.007, "Ga 4p": 0.086, "C 2p": 0.039}}, "structure": {"cell": {"a": 3.057, "b": 4.124, "c": 5.754, "beta": 96.4}, "sites": [["Ti", "1a", 0, 0, 0], ["Ti", "2n", 0.448, 0.5, 0.7512], ["Ga", "1c", 0, 0, 0.5], ["C", "1b", 0, 0.5, 0]], "relaxed_in": "r²SCAN", "starting_structure": "a calculated one from the Alexandria database"}, "ground_state": {"method": "r²SCAN", "program": "our DFT code", "energy_above_hull_meV_per_atom": 112, "magnetic_order": "none"}, "notes_on_the_results": {"notes": ["Within 1.5 eV of the Fermi level the density of states, per eV and atom and averaged over about 0.1 eV, is highest (1.13) at +0.90 eV. Within 1.5 eV of the Fermi level it is lowest (0.45) at −0.90 eV.", "The remaining notes are on the crystal's structure and ground state.", "The crystal lies 112 meV per atom above another structure of this formula, one from OQMD in space group Cmcm."]}, "run_times": {"this_property": ["Our DFT code, r²SCAN single point with density of states (5 atoms, 648 k-points, 4,224-point k-mesh for the density of states): 20 s on 16 vCPUs (Intel Xeon)."]}}